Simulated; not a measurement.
{"material": "Cr(110) on YAlO₃(100) (orthorhombic perovskite structure)", "family": "metal films on oxides and halides", "design": {"metal": "Cr(110)", "substrate": "YAlO3(100)"}, "interface": "Cr(110) on YAlO₃(100) (orthorhombic perovskite structure)", "metal_structure": "bcc", "model": "A clean film on a clean face, at 0 K. It is strained to a common cell with at least six of its atoms to a layer, and never to a smaller one or a multiple of that, even where the two lattices match, so it usually meets the face at many different sites. The work of adhesion is the work to part them, or twice the metal's surface energy if that is less. The contact angle follows from it by the Young–Dupré equation.", "method": "r²SCAN+rVV10 with PAW at 450 eV, in our DFT code. The learned potential PET-MAD searched for the face's reconstruction and the film's placing, and DFT relaxed the lowest that it found, with the ceramic's lower half held and the film's outer layers rigid. There is no dipole correction. Each material's crystal and surface energy, and an insulator's band edges, were calculated once beforehand, and aren't among this design's timed runs.", "check_against_measurements": {"summary": "The work of adhesion was compared with published wetting, mostly read at second hand (Harding 1970, Ogino 1973, Li 1992, Gladkikh 2015, and others). Nearly all is of liquid drops, whose works were divided by 0.78, the median ratio of the liquids' measured tensions to the calculated surface energies. On 46 pairs, changes were 0.73 J/m² off, against 0.84 for predicting none, but changes of substrate alone were no better than predicting none, and Fe, Co and Ni on silica came out about 1 J/m² too low. So the least change is supported only for a change of metal. A single contact angle, fitted to all pairs, does better, at 0.60. Pairs that reacted in the laboratory were left out, though some are allowed here, such as Ti on MgO. The angle was not scored, and the height and the barrier are unchecked. Three pairs that were found later, on Y₂O₃ and BaTiO₃, were missed by 0.4 to 0.6 J/m², and leave those figures nearly as they are. Only 16 of the listed crystals were compared, so the rest are unchecked, as are films of Sb, Bi and compounds.", "properties": {"work of adhesion": {"bar": "missed, with an error in a change of 0.73 J/m² where at most 0.45 was allowed, and 73% of signs right where 80% were needed", "least_change_taken_as_resolved": "0.8 J/m²"}}, "failed": {"a work of adhesion's change between two substrates": "an error in a change of 0.68 J/m², against a bar of 0.45 and 0.60 for predicting no change"}}, "warnings": ["This method makes chromium far too magnetic, with 2.4 to 2.8 μB inside test films and a lattice constant of 2.945 Å in our DFT code, and 2.7 μB and 2.950 Å for the crystal in VASP, against a measured 0.62 μB and 2.884 Å (as quoted by Harris-Lee et al. 2021, arXiv:2103.02532). Held nonmagnetic, in cells of other strains, its surface energy was a quarter higher, and its work to part about 0.1 J/m² higher on three oxides and 1.0 higher on one nitride. So its values needn't be real chromium's.", "The pair was screened for reactions by a potential with no spin, which can miss this metal's."], "work_of_adhesion_J_per_m2": 2.09, "work_to_part_J_per_m2": 2.09, "work_to_part_before_sides_relax_J_per_m2": 2.75, "work_to_part_by_PET_MAD_J_per_m2": 2.08, "given_back_as_sides_relax_J_per_m2": {"film": 0.1, "ceramic": 0.57}, "contact_angle_degrees": 110, "metal_surface_energy_J_per_m2": 3.13, "ceramic_surface_energy_mean_of_both_faces_J_per_m2": 1.93, "first_layer_above_highest_ceramic_atom_angstrom": 1.62, "first_layer_to_nearest_ceramic_atom": {"Cr–O": {"least_angstrom": 2.06, "mean_angstrom": 2.28, "film_atoms": 6, "film_atoms_near_the_least": 5, "near_means_within_angstrom": 0.35}, "Cr–Y": {"least_angstrom": 2.99, "mean_angstrom": 3.21, "film_atoms": 6, "film_atoms_near_the_least": 5, "near_means_within_angstrom": 0.35}, "Cr–Al": {"least_angstrom": 2.75, "mean_angstrom": 3.2, "film_atoms": 6, "film_atoms_near_the_least": 3, "near_means_within_angstrom": 0.35}}, "in_the_top_angstrom_of_a_cell_of_the_bare_face": "4 O, 1 Y and 2 Al", "area_angstrom2": 38.1, "film_principal_strains": [0.0205, 0.0132], "angle_as_laid_between_film_shortest_in_plane_bond_and_face_shortest_repeat_degrees": 0.0, "k_mesh": [5, 4, 1], "electron_barrier_with_HSE06_edges_eV": 2.55, "ceramic_HSE06_gap_on_its_mesh_eV": 7.38, "barrier_range_over_the_middle_atoms_eV": 0.24, "barrier_definition": "The bulk's HSE06 conduction edge, lined up on the electrostatic potential at the slab's middle atoms, less the slab's r²SCAN+rVV10 Fermi level. The range is the span of those atoms' line-ups. That span is between single sites of a thin, relaxed slab, and isn't the mean's error. In 173 test designs the innermost atoms alone moved the mean by at most about 0.25 eV.", "bulk_HSE06_and_r2SCAN_edges_seconds_on_16_CPUs": 37, "crystals": ["YAlO₃ is indexed in Pnma, with a = 5.310 Å, b = 7.362 Å, c = 5.168 Å, as DFT relaxed it. It started from the Materials Project's entry mp-3792, which PET-MAD relaxed first."], "structure_relaxed_by_PET_MAD": {"cell_angstrom": [[0.0, 5.168, 0.0], [-7.362, 0.0, 0.0], [0.0, 0.0, 28.385]], "elements": ["O", "O", "Y", "O", "Al", "Al", "O", "Y", "O", "O", "O", "O", "Y", "O", "Al", "Al", "O", "Y", "O", "O", "O", "O", "Y", "O", "Al", "Al", "O", "Y", "O", "O", "O", "O", "Y", "O", "Al", "Al", "O", "Y", "O", "O", "Cr", "Cr", "Cr", "Cr", "Cr", "Cr", "Cr", "Cr", "Cr", "Cr", "Cr", "Cr", "Cr", "Cr", "Cr", "Cr", "Cr", "Cr", "Cr", "Cr", "Cr", "Cr", "Cr", "Cr"], "positions_angstrom": [[-7.246, 1.644, 5.5], [-3.8, 1.644, 5.5], [-1.842, 2.442, 6.146], [-5.522, 4.74, 6.19], [-7.26, 0.127, 6.499], [-3.785, 0.127, 6.499], [-1.841, 0.217, 6.425], [-5.522, 2.555, 6.552], [-3.39, 3.669, 7.439], [-0.292, 3.669, 7.439], [-4.002, 1.036, 8.054], [-7.042, 1.036, 8.054], [-1.841, 5.053, 8.748], [-5.522, 3.032, 8.93], [-7.33, 2.597, 9.038], [-3.714, 2.597, 9.038], [-1.841, 2.172, 9.087], [-5.522, 0.053, 9.427], [-0.323, 4.102, 10.169], [-3.358, 4.102, 10.169], [-7.053, 1.527, 10.67], [-3.996, 1.531, 10.671], [-1.837, 2.646, 11.396], [-5.519, 4.768, 11.714], [-0.038, 0.0, 11.75], [-3.644, 0.0, 11.743], [-1.841, 0.437, 11.84], [-5.531, 2.52, 12.01], [-3.326, 3.631, 12.86], [-0.344, 3.636, 12.843], [-3.905, 1.047, 13.352], [-7.132, 1.056, 13.362], [-1.851, 5.114, 14.127], [-5.516, 2.894, 14.2], [-0.016, 2.57, 14.476], [-3.647, 2.549, 14.446], [-1.825, 2.178, 14.692], [-5.53, 5.092, 14.497], [-0.205, 4.179, 15.445], [-3.512, 4.163, 15.507], [-4.018, 5.585, 16.987], [-1.544, 6.957, 16.836], [-6.499, 8.838, 17.056], [-4.099, 8.176, 17.046], [-1.444, 4.833, 17.005], [-6.411, 6.462, 17.139], [-5.236, 7.238, 18.928], [-2.8, 8.947, 18.85], [-7.713, 5.503, 18.894], [-2.822, 6.376, 18.858], [-7.73, 8.095, 18.882], [-5.25, 4.655, 18.91], [-4.024, 5.517, 20.802], [-1.57, 7.24, 20.802], [-6.478, 8.963, 20.802], [-4.024, 8.101, 20.802], [-1.57, 4.656, 20.802], [-6.478, 6.378, 20.802], [-5.251, 7.24, 22.885], [-2.797, 8.963, 22.885], [-7.705, 5.517, 22.885], [-2.797, 6.378, 22.885], [-7.705, 8.101, 22.885], [-5.251, 4.656, 22.885]]}, "structure_relaxed_by_DFT": {"cell_angstrom": [[0.0, 5.168, 0.0], [-7.362, 0.0, 0.0], [0.0, 0.0, 28.385]], "elements": ["O", "O", "Y", "O", "Al", "Al", "O", "Y", "O", "O", "O", "O", "Y", "O", "Al", "Al", "O", "Y", "O", "O", "O", "O", "Y", "O", "Al", "Al", "O", "Y", "O", "O", "O", "O", "Y", "O", "Al", "Al", "O", "Y", "O", "O", "Cr", "Cr", "Cr", "Cr", "Cr", "Cr", "Cr", "Cr", "Cr", "Cr", "Cr", "Cr", "Cr", "Cr", "Cr", "Cr", "Cr", "Cr", "Cr", "Cr", "Cr", "Cr", "Cr", "Cr"], "positions_angstrom": [[-7.246, 1.644, 5.5], [-3.8, 1.644, 5.5], [-1.842, 2.442, 6.146], [-5.522, 4.74, 6.19], [-7.26, 0.127, 6.499], [-3.785, 0.127, 6.499], [-1.841, 0.217, 6.425], [-5.522, 2.555, 6.552], [-3.39, 3.669, 7.439], [-0.292, 3.669, 7.439], [-4.002, 1.036, 8.054], [-7.042, 1.036, 8.054], [-1.841, 5.053, 8.748], [-5.522, 3.032, 8.93], [-7.33, 2.597, 9.038], [-3.714, 2.597, 9.038], [-1.841, 2.172, 9.087], [-5.522, 0.053, 9.427], [-0.323, 4.102, 10.169], [-3.358, 4.102, 10.169], [-7.054, 1.53, 10.646], [-4.001, 1.532, 10.649], [-1.838, 2.651, 11.399], [-5.525, 4.774, 11.691], [-0.046, 0.013, 11.747], [-3.648, 0.014, 11.744], [-1.848, 0.45, 11.831], [-5.536, 2.527, 11.994], [-3.333, 3.65, 12.817], [-0.35, 3.658, 12.821], [-3.936, 1.071, 13.328], [-7.128, 1.081, 13.317], [-1.861, 5.137, 14.176], [-5.532, 2.924, 14.188], [-0.038, 2.613, 14.396], [-3.648, 2.618, 14.356], [-1.84, 2.2, 14.651], [-5.555, 5.137, 14.513], [-0.2, 4.156, 15.431], [-3.582, 4.159, 15.428], [-3.951, 5.459, 17.019], [-1.49, 7.073, 16.868], [-6.469, 8.786, 17.089], [-3.94, 8.036, 17.08], [-1.408, 4.617, 17.129], [-6.379, 6.319, 17.143], [-5.164, 7.167, 19.146], [-2.722, 8.885, 19.123], [-7.642, 5.45, 19.152], [-2.732, 6.3, 19.111], [-7.649, 8.01, 19.149], [-5.175, 4.578, 19.139], [-3.958, 5.441, 21.216], [-1.504, 7.164, 21.216], [-6.412, 8.887, 21.216], [-3.958, 8.025, 21.216], [-1.504, 4.58, 21.216], [-6.412, 6.303, 21.216], [-5.185, 7.164, 23.298], [-2.731, 8.887, 23.298], [-7.639, 5.441, 23.298], [-2.731, 6.303, 23.298], [-7.639, 8.025, 23.298], [-5.185, 4.58, 23.298]]}, "run_times": ["search of a film's placings with PET-MAD (64 atoms): 63 s on 16 vCPUs (AMD EPYC).", "r²SCAN+rVV10 relaxation of a slab in our DFT code, 6 runs (24 to 64 atoms): 36 to 444 s each on 16 vCPUs (AMD EPYC, Intel Xeon).", "r²SCAN+rVV10 levels of a slab in our DFT code (64 atoms): 102 s on 16 vCPUs (Intel Xeon)."]}